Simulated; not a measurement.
{"material": "amorphous Al₈₀Na₂₀ oxide", "family": "silicate glasses and oxynitrides", "design": {"base": "Al", "second": "Na", "second_percent": 20, "third": null, "third_percent": 0, "fourth": null, "fourth_percent": 0, "nitrogen": 0}, "nominal_atomic_percent": {"Al": 34.78, "Na": 8.7, "O": 56.52}, "method": "One cell of this glass, which learned potentials quenched from the melt and DFT then relaxed. One cell's values scatter about the glass's. Springs kept the hot anions from pairing. So fast a quench leaves more disorder than a real glass has, and the composition may really crystallise or unmix. VASP then calculated the cells in r²SCAN+rVV10 at one k-point, without spin. A cell counts as relaxed if no force is over 0.15 eV/Å. A learned potential proposes how the ions follow a strain or a field, and directions in which it slides are pinned. That can leave one cell's modulus a fifth too high. The moduli are Voigt's averages, an upper bound. Neighbours are counted within 1.32 times the cation's usual distance to its three nearest anions, and their means are over the cations. The mean bond length averages each kind of bond's median. The formation energy is from the elements' crystals and molecules, whose runs had their own cutoff and k-meshes, with no correction. The electrons' responses are plain r²SCAN's. The spectrum is of independent electrons on a finer mesh, with the empty bands raised by HSE06's shift. Tauc's line is fitted where α is 30,000 to 200,000 per cm, and no gap is given where it ends well below the cells' lowest transitions. The index is at 633 nm, from ε∞ in a finite field, with that spectrum's dispersion.", "check_against_measurements": {"summary": "Against measurements on dense films and bulk glasses of oxides and oxynitrides, this method's mean error, and its root-mean-square error in a change, were: density 1% low and 5% (45 cases); Young's modulus 18% low and 21% (29 cases); index 1% high and 3% (34 cases); dielectric constant κ 3% low and 37% (76 cases); Tauc gap 13% low and 23% (31 cases, and 1 with no value). Over amorphous materials of all sorts, they were 1% high and 2% for 50 bond lengths, and 1% high and 13% for 53 coordination numbers. No formation energy or thermal conductivity was compared.", "properties": {"density": {"bar": "met", "least_change_taken_as_resolved": "12%"}, "Young's modulus": {"bar": "missed, with an error in a change of 21% (23% among films), against a bar of 11% and 64% for predicting no change", "least_change_taken_as_resolved": "26%"}, "refractive index": {"bar": "missed, with an error in a change of 4.1% among films, against a bar of 3.5% and 19% for predicting no change", "least_change_taken_as_resolved": "7%"}, "dielectric constant κ": {"bar": "missed, with an error in a change of 37% (45% among films), against a bar of 15% and 90% for predicting no change", "least_change_taken_as_resolved": "57%"}, "Tauc gap": {"bar": "missed, with an error in a change of 23%, against a bar of 9% and 39% for predicting no change", "least_change_taken_as_resolved": "26%"}, "mean bond length": {"bar": "missed, with an error in a change of 2.7% among films, against a bar of 2% and 22% for predicting no change", "least_change_taken_as_resolved": "4%"}, "mean coordination number": {"bar": "missed, with an error in a change of 13% (15% among films), against a bar of 10% and 69% for predicting no change", "least_change_taken_as_resolved": "17%"}}}, "atoms_in_the_cell": {"Al": 35, "Na": 9, "O": 57}, "density_g_per_cm3": 3.013, "youngs_modulus_gpa": 122.815, "mean_coordination": 4.841, "mean_bond_length_angstrom": 1.988, "formation_energy_ev_per_atom": -3.075, "static_dielectric_constant": 8.815, "refractive_index": 1.64, "tauc_gap_ev": 5.222, "bulk_modulus_gpa": 95.312, "shear_modulus_gpa": 47.779, "electronic_dielectric_constant": 2.649, "hse06_gap_between_levels_at_gamma_ev": 5.238, "failures": [], "structure_from_the_learned_potential": {"cubic_cell_side_angstrom": 10.45, "positions_angstrom": {"Al": [[5.244, 7.057, 3.518], [10.113, 1.883, 4.695], [3.366, 9.856, 3.245], [3.481, 10.403, 8.252], [4.841, 1.982, 6.501], [4.495, 4.04, 4.23], [7.528, 0.422, 6.832], [5.986, 4.129, 0.452], [0.041, 2.401, 0.615], [6.019, 1.596, 9.352], [7.867, 9.64, 0.228], [2.506, 5.498, 3.063], [2.604, 1.238, 5.227], [1.65, 9.89, 0.378], [10.034, 7.809, 9.717], [7.338, 1.937, 1.435], [8.457, 2.852, 8.901], [7.501, 8.026, 8.497], [7.118, 4.277, 3.459], [7.844, 6.621, 1.749], [0.306, 5.621, 0.575], [9.556, 9.395, 5.02], [3.586, 6.447, 5.885], [0.455, 6.459, 5.149], [6.929, 9.578, 3.197], [9.906, 4.233, 3.059], [5.644, 6.689, 9.894], [9.594, 0.347, 2.224], [2.959, 7.471, 1.165], [1.86, 8.942, 6.187], [7.299, 1.879, 4.68], [4.1, 4.231, 8.425], [2.15, 2.586, 2.593], [3.005, 2.244, 10.06], [9.71, 5.575, 7.995]], "Na": [[0.234, 7.925, 2.495], [1.662, 3.814, 6.759], [4.993, 9.579, 0.368], [6.565, 4.866, 7.154], [5.254, 8.962, 6.722], [2.517, 6.959, 8.719], [4.906, 1.677, 2.451], [7.535, 7.428, 5.462], [0.014, 0.655, 7.951]], "O": [[0.436, 5.894, 9.321], [8.691, 1.335, 5.773], [9.05, 1.879, 1.573], [10.135, 0.23, 3.858], [6.254, 3.372, 4.775], [0.458, 0.419, 1.102], [0.741, 5.467, 3.665], [6.223, 6.859, 8.214], [7.178, 2.99, 10.176], [1.799, 6.122, 1.392], [5.081, 9.614, 3.021], [5.127, 0.187, 8.699], [3.716, 5.525, 7.339], [6.788, 7.689, 2.808], [2.571, 0.476, 9.706], [3.638, 6.951, 2.748], [3.857, 2.624, 5.153], [5.664, 5.334, 3.565], [2.599, 9.181, 1.757], [1.98, 7.252, 5.686], [9.867, 7.722, 4.545], [7.809, 9.486, 4.719], [7.554, 1.452, 8.263], [4.713, 2.322, 0.096], [9.037, 7.18, 8.332], [2.675, 9.829, 4.876], [10.031, 2.349, 9.41], [10.196, 4.142, 1.257], [3.35, 3.876, 2.723], [8.687, 3.148, 4.02], [2.914, 8.909, 7.592], [9.221, 9.387, 9.65], [2.891, 1.148, 3.241], [0.003, 5.438, 6.446], [3.398, 0.996, 6.86], [8.502, 4.356, 8.091], [1.84, 2.562, 0.875], [7.435, 9.23, 7.286], [5.299, 3.012, 7.841], [8.391, 9.54, 1.929], [7.034, 1.052, 3.09], [8.417, 5.387, 2.94], [1.057, 1.86, 5.743], [2.685, 3.301, 8.754], [4.882, 4.97, 9.806], [0.231, 9.51, 6.382], [4.149, 7.535, 10.382], [4.962, 7.357, 5.243], [6.442, 3.372, 2.041], [1.241, 8.314, 10.213], [6.146, 0.996, 5.861], [6.7, 5.795, 0.693], [6.874, 8.274, 10.207], [6.788, 0.593, 0.372], [0.593, 2.81, 3.35], [3.236, 5.204, 4.724], [9.452, 6.917, 0.859]]}}, "structure_relaxed_by_dft": {"cubic_cell_side_angstrom": 10.438, "positions_angstrom": {"Al": [[5.223, 7.049, 3.491], [10.118, 1.888, 4.704], [3.356, 9.844, 3.239], [3.496, 10.356, 8.239], [4.855, 2.005, 6.496], [4.489, 4.047, 4.226], [7.55, 0.419, 6.884], [5.913, 4.08, 0.483], [0.054, 2.38, 0.637], [6.016, 1.584, 9.38], [7.879, 9.615, 0.214], [2.507, 5.502, 3.046], [2.623, 1.237, 5.215], [1.629, 9.888, 0.37], [10.027, 7.799, 9.711], [7.328, 1.928, 1.457], [8.448, 2.85, 8.933], [7.418, 7.95, 8.447], [7.105, 4.27, 3.471], [7.817, 6.596, 1.732], [0.298, 5.602, 0.568], [9.521, 9.388, 5.037], [3.578, 6.466, 5.883], [0.441, 6.453, 5.132], [6.931, 9.568, 3.193], [9.897, 4.226, 3.057], [5.605, 6.627, 9.895], [9.58, 0.345, 2.234], [2.898, 7.481, 1.122], [1.834, 8.93, 6.181], [7.314, 1.875, 4.704], [4.076, 4.229, 8.411], [2.16, 2.586, 2.589], [2.997, 2.23, 10.037], [9.691, 5.579, 7.986]], "Na": [[0.189, 7.916, 2.48], [1.729, 3.888, 6.652], [5.001, 9.528, 0.376], [6.586, 4.779, 7.104], [5.241, 9.264, 6.272], [2.522, 6.949, 8.718], [4.913, 1.64, 2.472], [7.514, 7.357, 5.377], [0.216, 0.888, 7.799]], "O": [[0.433, 5.908, 9.303], [8.705, 1.329, 5.806], [9.038, 1.879, 1.586], [10.102, 0.236, 3.876], [6.259, 3.368, 4.803], [0.49, 0.45, 1.153], [0.74, 5.457, 3.661], [6.213, 6.717, 8.228], [7.156, 2.985, 10.197], [1.786, 6.093, 1.394], [5.083, 9.632, 3.055], [5.111, 0.202, 8.735], [3.669, 5.517, 7.326], [6.77, 7.677, 2.788], [2.542, 0.471, 9.666], [3.62, 6.96, 2.715], [3.858, 2.638, 5.158], [5.661, 5.333, 3.581], [2.63, 9.208, 1.732], [1.962, 7.247, 5.665], [9.85, 7.724, 4.539], [7.775, 9.455, 4.729], [7.542, 1.457, 8.296], [4.703, 2.325, 0.122], [9.009, 7.187, 8.327], [2.669, 9.806, 4.87], [10.024, 2.343, 9.419], [10.184, 4.125, 1.258], [3.356, 3.878, 2.718], [8.695, 3.143, 4.047], [2.889, 8.882, 7.58], [9.301, 9.407, 9.714], [2.896, 1.152, 3.257], [10.416, 5.436, 6.427], [3.459, 0.939, 6.816], [8.502, 4.342, 8.1], [1.853, 2.566, 0.873], [7.359, 9.208, 7.295], [5.296, 3.025, 7.843], [8.383, 9.523, 1.936], [7.05, 1.047, 3.115], [8.403, 5.37, 2.935], [1.081, 1.872, 5.752], [2.681, 3.249, 8.696], [4.805, 4.934, 9.835], [0.215, 9.519, 6.389], [4.136, 7.511, 10.365], [4.942, 7.367, 5.212], [6.414, 3.347, 2.073], [1.268, 8.259, 10.281], [6.17, 1.007, 5.892], [6.648, 5.753, 0.715], [6.886, 8.242, 10.175], [6.784, 0.575, 0.399], [0.601, 2.8, 3.345], [3.234, 5.218, 4.715], [9.422, 6.882, 0.852]]}}, "run_times": ["melt and quench on the learned potential PET-MAD-S 1.6 (with VASP's single points, to correct its pressure), 6 runs (97 to 101 atoms): 4,642 to 6,395 s each on 4 vCPUs (AMD EPYC, Intel Xeon).", "r²SCAN+rVV10 relaxation in VASP, 6 runs (97 to 101 atoms): 400 to 614 s each on 16 vCPUs (AMD EPYC).", "r²SCAN response to a field in VASP, 4 runs (97 to 101 atoms): 885 to 1,581 s each on 16 vCPUs (AMD EPYC).", "r²SCAN+rVV10 force constants in VASP, 4 runs (97 to 101 atoms): 695 to 1,132 s each on 16 vCPUs (AMD EPYC, Intel Xeon).", "r²SCAN+rVV10 elastic constants in VASP, 6 runs (97 to 101 atoms): 1,272 to 2,320 s each on 16 vCPUs (AMD EPYC, Intel Xeon).", "HSE06 levels in VASP, 4 runs (97 to 101 atoms): 90 to 165 s each on 16 vCPUs (AMD EPYC).", "r²SCAN optical spectrum in VASP, 4 runs (97 to 101 atoms): 432 to 588 s each on 16 vCPUs (AMD EPYC)."]}